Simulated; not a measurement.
{"formula": "La5CuS8", "space_group": "I-4", "property": "band gap", "method": {"name": "HSE06, without phonons or spin–orbit coupling, but for the values that name the coupling", "program": "dft", "known_error": "In our tests on 80 compounds of Cu or Ag, HSE06 missed the measured gap by 0.35 eV on average, and was usually too narrow."}, "notes": ["Coordinates of k are in the reciprocal axes of the conventional cell."], "structure": {"cell": {"a": 8.612, "c": 8.863}, "sites": [["La", "2a", 0, 0, 0], ["La", "8g", 0.1329, 0.2497, 0.6167], ["Cu", "2c", 0, 0.5, 0.25], ["S", "8g", 0.062, 0.1955, 0.2934], ["S", "8g", 0.0787, 0.3163, 0.9295]], "relaxed_in": "r²SCAN", "starting_structure": "a calculated one from the Alexandria database"}, "values": {"band_gap_eV": 2.0, "gap_type": "indirect", "valence_top_at": "zone-boundary point k = (0.5, 0.5, 0)", "conduction_bottom_at": "Γ", "least_direct_gap_eV": 2.56, "least_direct_gap_at": "Γ", "band_gap_with_spin_orbit_eV": 1.99}, "ground_state": {"method": "r²SCAN", "program": "dft", "energy_above_hull_meV_per_atom": 103, "band_gap_eV": 1.14, "magnetic_order": "none"}, "notes_on_the_results": {"notes": ["The gap with spin–orbit coupling is HSE06's, less the 0.01 eV that the coupling takes from the gap in r²SCAN on this structure."]}, "run_times": {"this_property": ["HSE06 single point (14 atoms, 4×4×4 k-mesh): 26 s on 16 vCPUs (AMD EPYC).", "r²SCAN+SOC single point with band energies (14 atoms, 3×3×3 k-mesh, with a search for the band edges over many further k-points): 49 s on 16 vCPUs (AMD EPYC).", "Together these used 20 vCPU-minutes.", "Of these, the runs added for a study of the band edges with spin–orbit coupling (methods run: r²SCAN+SOC) used 13 vCPU-minutes.", "A calculation may also rest on runs that weren't added for it."]}}